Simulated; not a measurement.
{"formula": "Mg3WO6", "space_group": "R-3", "property": "spin–orbit splittings at the band edges", "method": {"name": "r²SCAN with spin–orbit coupling", "program": "dft", "known_error": "In our tests on 11 semiconductors with no atom heavier than tellurium, r²SCAN's split-off energies were typically 5% under the measured ones (in Carrier and Wei, arXiv:cond-mat/0403409), while its gaps are usually too narrow, and its spin splittings have had only one test against measurement (Sakano et al., arXiv:1205.3005)."}, "notes": ["The bands, and so the gap, were made self-consistent with spin–orbit coupling, with no atom moved.", "The crystal has an inversion, which with time reversal keeps every level twofold, so no band's spins are split.", "Coordinates of k are in the reciprocal axes of the conventional cell.", "The remaining notes are on the crystal's structure and ground state.", "In a wide-gap oxide of Ti, V, Nb, Ta, Mo or W, the gap in r²SCAN is typically 0 to 15% below the measured edge of absorption, by our tests.", "With spin–orbit coupling a gap in r²SCAN is usually too narrow, so it needn't be nearer the real one than the gap without."], "values": {"r²SCAN_gap_without_the_coupling_eV": 3.76, "r²SCAN_gap_with_the_coupling_eV": 3.66, "valence_top_at": "zone-boundary point k = (0, 1, 0.5)", "conduction_bottom_at": "zone-boundary point k = (0.5, 0.5, 0)", "valence_spin_splitting_meV": 0, "valence_spin_splitting_coefficient_α_eV_Å": 0, "conduction_spin_splitting_meV": 0, "conduction_spin_splitting_coefficient_α_eV_Å": 0}, "structure": {"cell": {"a": 8.62, "c": 10.154}, "sites": [["Mg", "18f", 0.0423, 0.2698, 0.2075], ["W", "3a", 0, 0, 0], ["W", "3b", 0, 0, 0.5], ["O", "18f", 0.0211, 0.1862, 0.8859], ["O", "18f", 0.0248, 0.1978, 0.3974]], "relaxed_in": "r²SCAN", "starting_structure": "a calculated one from the Alexandria database"}, "ground_state": {"method": "r²SCAN", "program": "dft", "energy_above_hull_meV_per_atom": 33, "magnetic_order": "none"}, "notes_on_the_results": {"notes": ["Without the coupling, the conduction edge at the zone-boundary point k = (0.5, 0.5, 0) has three levels within 188 meV. With it, the second pair of levels there lies 67 meV higher than the first, and the third 344 meV higher. The closest fit to one threefold level has a split-off energy of 269 meV, with the reverse of the coupling's sign in p orbitals. That doesn't count as a value, since without the coupling another level lies only 251 meV beyond them, and may be among those pairs.", "Without the coupling, the valence edge isn't a threefold level that lies clear of the other bands, so it gets no split-off energy."]}, "run_times": {"this_property": ["r²SCAN+SOC single point with band energies (20 atoms, 54 k-points, with a search for the band edges): 4.5 min on 16 vCPUs (Intel Xeon)."]}}